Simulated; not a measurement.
{"formula": "CeCr2Al20", "space_group": "Fd-3m", "property": "magnetic ordering temperature, exchange couplings and magnons", "method": {"name": "r²SCAN linear response, with a classical Monte Carlo", "program": "The DFT code and UppASD 6.0.2"}, "notes": ["The spins are turned slightly, with all the electrons free to relax, and the energy is mapped on E = −Σ J e·e over pairs of unit vectors, so a positive J favours parallel spins.", "The response is on a k-mesh of 125 points, with 472 empty bands and a smearing of 0.1 eV.", "The Curie–Weiss temperature is much rougher than an ordering temperature, and can have the wrong sign where couplings compete.", "The remaining notes are on the crystal's structure and ground state.", "r²SCAN leaves the 4f electron of trivalent Ce at the Fermi level, which can make an insulator a metal. A partly filled 4f shell has several states in r²SCAN, and a calculation can end in one that is up to 0.1 eV per atom above the lowest.", "r²SCAN can give a metal moments that are too large, or that the real one lacks, and can choose the wrong order."], "caution": "Some of these results are doubtful; see the notes after them.", "values": {"curie_temperature_K": null}, "structure": {"origin_choice": 2, "cell": {"a": 14.375}, "sites": [["Ce", "8a", 0.125, 0.125, 0.125], ["Cr", "16d", 0.5, 0.5, 0.5], ["Al", "16c", 0, 0, 0], ["Al", "48f", 0.4894, 0.125, 0.125], ["Al", "96g", 0.0584, 0.0584, 0.3263]], "relaxed_in": "r²SCAN", "starting_structure": "a measured one from the Crystallography Open Database"}, "ground_state": {"method": "r²SCAN", "program": "dft", "energy_above_hull_meV_per_atom": 0, "magnetic_order": "ferromagnetic"}, "notes_on_the_results": {"notes": ["Because of the f moments of Ce, none of the figures below is given as a value.", "In this calculation it is a metal. Its spins are Cr 1.51 μB, with what they induce around them. The moment on Ce (0.16 μB) counts as induced, and not as a spin. Spin–orbit coupling is left out, and the functional describes the f moments of Ce badly, so what follows may be far from the truth.", "The chief couplings in meV, each with the first atom's number of such neighbours: Cr–Cr +24.1 (6 at 5.08 Å), −3.4 (12 at 8.80 Å), +2.9 (6 at 10.16 Å), +1.8 (6 at 10.16 Å).", "All of one atom's couplings add up to: Cr +132 meV. The model fades them out between 7 and 14 Å, and each sum is of the faded ones, though the chief couplings are given whole.", "In the model this order is stable against every small turn, so no spiral, canting or other order lies lower.", "In a classical Monte Carlo (UppASD) it orders at 327 K, against 512 K in mean field. The Curie–Weiss temperature is +512 K.", "Magnons, by UppASD's linear spin-wave theory without anisotropy: their band is 264 meV wide, and the stiffness D of ħω = Dq² is 776 meV Å². That is an exchange stiffness A of 2.5 pJ/m. The higher magnons would be broadened by the electrons' spin flips."]}, "run_times": {"this_property": ["r²SCAN single point (46 atoms, 3×3×3 k-mesh, spin-polarised, light settings): 10 s on 16 vCPUs (AMD EPYC).", "r²SCAN single point with exchange couplings (46 atoms, 5×5×5 k-mesh, spin-polarised): 7.7 min on 32 vCPUs (AMD EPYC).", "UppASD, classical Heisenberg Monte Carlo temperature scan with the model's ground state and spin waves (4 spins and 132 couplings per cell, supercells of some thousands of spins): 26 s on 16 vCPUs (AMD EPYC).", "Together these used 4.3 vCPU-hours."]}}